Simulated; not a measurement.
{"formula": "Li4Y3ScS8", "space_group": "R-3m", "property": "orbital make-up of the electronic states", "method": {"name": "r²SCAN, with Löwdin's projections of the states", "program": "our DFT code", "known_error": "In our tests on 61 crystals, our DFT code and VASP agreed within 0.05 eV on a centre and 1 point on a share nine times in ten, but another choice of orbitals often changes a share by 10 to 60% of itself, and typically moves a centre by 0.1 eV, or by 0.3 for an early metal's d and 0.7 for a metal's p."}, "notes": ["Our DFT code projects the states on free atoms' orbitals, made orthogonal by Löwdin's method, and our own script averages over energy, so counts and shares are approximate.", "A shell's centre is the mean energy of the middle 80% of its filled states, over all its element's atoms, and its marks are the means around their 10% and 90% points. Its count includes its share of the bonds, so a formally empty shell has one too.", "Energies are from the valence-band top, and states are counted down to −17 eV. A shell may have gaps between its marks, so its centre is a mean and needn't be a level. Weight in a distant band can pull a mark far out, and the centre too.", "The shares of the highest filled and the lowest empty state are means over any states that are degenerate with them. Those within 0.3 eV can differ, since a flatter band nearby can outweigh that state.", "The rest of the states lies in shells that aren't named, such as most elements' outer s, or in no orbital, as between the atoms. Most metals' empty p shells aren't projected on, so their neighbours' counts and shares take in part of that weight.", "The d shells of Y and Sc are wide enough to take in part of the neighbours' states, so their weight in the filled states can be too high.", "The remaining notes are on the crystal's structure and ground state.", "The gap in r²SCAN is typically 20 to 30% too narrow, by our tests."], "structure": {"cell": {"a": 7.714, "c": 18.456}, "sites": [["Li", "3a", 0, 0, 0], ["Li", "9e", 0.5, 0, 0], ["Y", "9d", 0.5, 0, 0.5], ["Sc", "3b", 0, 0, 0.5], ["S", "6c", 0, 0, 0.2506], ["S", "18h", 0.161, 0.839, 0.5818]], "relaxed_in": "r²SCAN", "starting_structure": "a calculated one from the Alexandria database"}, "values": {"filled_shells": {"Y 4d": {"electrons_per_atom": 1.8, "centre_eV": null, "lower_mark_eV": null, "upper_mark_eV": -1.2}, "Sc 3d": {"electrons_per_atom": 1.6, "centre_eV": null, "lower_mark_eV": null, "upper_mark_eV": -1.1}, "S 3p": {"electrons_per_atom": 4.9, "centre_eV": -1.83, "lower_mark_eV": -3.1, "upper_mark_eV": -0.7}}, "shares_within_0.3_eV_of_the_valence_band_top_percent": {"S 3p": 96, "Y 4d": 1, "the rest": 2}, "shares_within_0.3_eV_of_the_conduction_band_bottom_percent": {"Y 4d": 46, "Sc 3d": 36, "S 3p": 9, "the rest": 9}, "shares_of_the_highest_filled_state_percent": {"S 3p": 98, "the rest": 2}, "shares_of_the_lowest_empty_state_percent": {"Y 4d": 49, "Sc 3d": 34, "S 3p": 8, "the rest": 8}}, "ground_state": {"method": "r²SCAN", "program": "our DFT code", "energy_above_hull_meV_per_atom": 9, "magnetic_order": "none"}, "notes_on_the_results": {"notes": ["Part of Y 4d lies far down, among the s bands, which pull its lower mark down to −11.5 eV, and can pull its centre too, which comes out at −3.24 eV, so neither is given as a value.", "Part of Sc 3d lies far down, among the s bands, which pull its lower mark down to −8.3 eV, and can pull its centre too, which comes out at −2.33 eV, so neither is given as a value."]}, "run_times": {"this_property": ["Our DFT code, r²SCAN single point with density of states (16 atoms, 4×4×4 k-mesh, 9×9×9 k-mesh for the density of states): 9 s on 16 vCPUs (AMD EPYC)."]}}